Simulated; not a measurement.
{"formula": "Re2P", "space_group": "Pnma", "property": "the elastic constants, and the bulk, shear and Young's moduli", "method": {"name": "small strains, starting from the crystal as relaxed in LDA", "program": "our DFT code", "run_in": "LDA", "as_run": ["Our DFT code strained the relaxed crystal, in LDA."], "in_general": "The cell is strained slightly along each independent direction, its atoms are relaxed, and the elastic constants are read from the stresses, in the ground state's own method and magnetic order. The moduli are Hill's means for a dense polycrystal at 0 K. They say how a perfect crystal gives at first, and nothing of when it yields or breaks. Our DFT code, VASP or ABINIT gives the forces and stresses, and our own scripts fit the constants to them. Outside our DFT code they also relax the atoms, and they correct VASP's stress for its cutoff."}, "notes": ["Our DFT code strained the relaxed crystal, in LDA."], "structure": {"cell": {"a": 5.503, "b": 2.912, "c": 9.957}, "sites": [["Re", "4c", 0.1453, 0.25, 0.2138], ["Re", "4c", 0.174, 0.25, 0.9353], ["P", "4c", 0.0967, 0.25, 0.6021]], "relaxed_in": "LDA", "starting_structure": "a measured one from the Crystallography Open Database"}, "values": {"bulk_modulus_in_GPa": 335, "shear_modulus_in_GPa": 202, "Young's_modulus_in_GPa": 505}, "notes_on_the_results": {"notes": ["Elastic constants in GPa (atoms relaxed under strains of about 2%, x along a and y in the plane of a and b): C₁₁ = 695, C₁₂ = 230, C₁₃ = 215, C₂₂ = 547, C₂₃ = 178, C₃₃ = 553, C₄₄ = 230, C₅₅ = 204, C₆₆ = 191.", "A polycrystal, by Hill's mean: bulk modulus 335 GPa, shear modulus 202 GPa, Young's modulus 505 GPa, Poisson's ratio 0.25."]}, "run_times": {"this_calculation": ["Our DFT code, LDA relaxation in a fixed cell for the elastic constants, 6 runs (12 atoms, 1,932 k-points, 6 steps): 1.8 to 2.8 min each on 16 vCPUs, summing to 13 min."]}}